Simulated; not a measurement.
{"formula": "RbK5I6", "space_group": "C2/m", "property": "orbital make-up of the electronic states", "method": {"name": "r²SCAN+rVV10, with Löwdin's projections of the states", "program": "our DFT code", "known_error": "In our tests on 61 crystals, our DFT code and VASP agreed within 0.05 eV on a centre and 1 point on a share nine times in ten, but another choice of orbitals often changes a share by 10 to 60% of itself, and typically moves a centre by 0.1 eV, or by 0.3 for an early metal's d and 0.7 for a metal's p."}, "notes": ["Our DFT code projects the states on free atoms' orbitals, made orthogonal by Löwdin's method, and our own script averages over energy, so counts and shares are approximate.", "A shell's centre is the mean energy of the middle 80% of its filled states, over all its element's atoms, and its marks are the means around their 10% and 90% points. Its count includes its share of the bonds, so a formally empty shell has one too.", "Energies are from the valence-band top, and states are counted down to −17 eV. A shell may have gaps between its marks, so its centre is a mean and needn't be a level. Weight in a distant band can pull a mark far out, and the centre too.", "The shares of the highest filled and the lowest empty state are means over any states that are degenerate with them. Those within 0.3 eV can differ, since a flatter band nearby can outweigh that state.", "These states are calculated without spin–orbit coupling, which would split I 5p and Rb 4p.", "The remaining notes are on the crystal's structure and ground state.", "The gap of a halide in r²SCAN+rVV10 is typically 25 to 35% too narrow, by our tests.", "With spin–orbit coupling a gap in r²SCAN+rVV10 is usually too narrow, so it needn't be nearer the real one than the gap without."], "caution": "Some of these results are doubtful; see the notes after them.", "values": {"filled_shells": {"Rb 4p": {"electrons_per_atom": 6.0, "centre_eV": -9.33, "lower_mark_eV": -9.5, "upper_mark_eV": -9.3}, "K 3p": {"electrons_per_atom": 6.0, "centre_eV": -12.27, "lower_mark_eV": -12.3, "upper_mark_eV": -12.2}, "I 5p": {"electrons_per_atom": 5.7, "centre_eV": -0.56, "lower_mark_eV": -1.1, "upper_mark_eV": -0.2}}, "shares_within_0.3_eV_of_the_valence_band_top_percent": {"I 5p": 99, "the rest": 1}, "shares_within_0.3_eV_of_the_conduction_band_bottom_percent": {"I 5p": 2, "the rest": 98}, "shares_of_the_highest_filled_state_percent": {"I 5p": 99, "the rest": 1}, "shares_of_the_lowest_empty_state_percent": {"the rest": 100}}, "structure": {"cell": {"a": 8.644, "b": 14.969, "c": 8.642, "beta": 109.49}, "sites": [["Rb", "2a", 0, 0, 0], ["K", "2d", 0, 0.5, 0.5], ["K", "4g", 0, 0.3327, 0], ["K", "4h", 0, 0.1646, 0.5], ["I", "4i", 0.256, 0, 0.7467], ["I", "8j", 0.2449, 0.3299, 0.7457]], "relaxed_in": "r²SCAN+rVV10", "starting_structure": "a calculated one from the Alexandria database"}, "ground_state": {"method": "r²SCAN+rVV10", "program": "our DFT code", "energy_above_hull_meV_per_atom": 1, "magnetic_order": "none"}, "notes_on_the_results": {"notes": ["The highest energy at which Rb 4p holds most of the states is −9.31 eV, and the next band begins 7.95 eV above that. The highest energy at which K 3p holds most of the states is −12.21 eV, and the next band begins 1.35 eV above that.", "The rest of the states lies in shells that aren't named, such as most elements' outer s, or in no orbital, as between the atoms. At the conduction-band bottom it is so large that the named shells are a poor description. Most metals' empty p shells aren't projected on, so their neighbours' counts and shares take in part of that weight."]}, "run_times": {"this_property": ["Our DFT code, r²SCAN+rVV10 single point with density of states (12 atoms, 48 k-points, 448-point k-mesh for the density of states): 29 s on 16 vCPUs (AMD EPYC)."]}}